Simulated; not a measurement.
{"conductor": "W (bcc)", "boundary": "Σ17 (530)[001] symmetric tilt boundary", "disorientation_deg": 28.1, "guest": "F", "series": ["The resistance that guests add to the Σ17 (530)[001] symmetric tilt boundary of W (bcc)", "The resistance that F adds to conductors' grain boundaries"], "method": "Landauer transmission at zero bias between two semi-infinite perfect crystals, from plane-wave PAW DFT in our DFT code, in r²SCAN, PBEsol, LAK (the meta-GGA of Lebeda, Aschebrock and Kümmel) and PBEsol+SOC (with spin–orbit coupling), all on one structure. The junction's potential comes from a slab of 92 atoms, with about 15 Å or more of each crystal, k-points that span 38 Å or more, a Gaussian smearing of 0.1 eV and no search for lower electronic states. Each crystal's potential comes from a bulk run of its own. The plane waves fade out smoothly around 570 eV in r²SCAN, 510 eV in PBEsol, 570 eV in LAK and 510 eV in PBEsol+SOC. The conductance per area, G, is averaged over the electrons' energies at 300 K, with the atoms at rest, and is summed over 1,584 inequivalent k-points in r²SCAN, which the program refined. With G₁ and G₂ the perfect crystals' ballistic conductances, the specific resistance is 1/G − (1/G₁ + 1/G₂)/2, a formula that takes the arriving electrons' directions to be randomised. 1 fΩ m² is 10⁻¹⁵ Ω m². Those sizes and methods are of the cell with 3.42 guests per nm². The clean boundary has the same cutoffs, in its own repeat.", "structure_found_by": "The clean boundary is flat, ordered and at 0 K. 1,990 trials on interatomic potentials, ranked by the learned potential PET-MAD, proposed its forms. r²SCAN relaxed the best in a periodic bicrystal, whose boundaries are about 13 Å apart, and this is the lowest that ended soundly, or the simplest that ties with it. It was then set between two perfect crystals at r²SCAN's lattice, which were held at the offset of that bicrystal's grains, and r²SCAN relaxed the 20 Å between them again, in a slab with about 7 Å or more of each. At 1.14 guests per nm², a learned potential proposed the guest's sites, r²SCAN relaxed 8 of them, and the lowest sound one was taken. Each denser cell starts from that site in a smaller repeat, with no new search, so it needn't be the lowest form at its coverage, and whether it would form wasn't calculated. Every cell was relaxed as a bicrystal with guests at one of its two boundaries, whose grains could part and slide, and then between perfect crystals as the clean one was. The guests are an ordered array, and not a random one. The dilute guest had no moment over 0.1 μB, so no cell has spin.", "tests": "On 15 ordered grain boundaries in 11 conductors, 25 Å of each crystal in the slab changed the resistance by at most 0.5%. Relaxing a region about 10 Å thicker around each of those boundaries changed its resistance by at most 2%. As a second code, SIESTA with TBtrans repeated 200 of our smaller ordered boundaries in PBEsol, on the same structures and by the same formula. Of those, 95 had a guest, and 183 were drawn at random. It gave no result on 2 more. Our DFT code's whole resistance differed from SIESTA's by a median 1.3%, and by at most 20%. In seven null tests, in which the guest was the host's own atom in a shaken supercell, the resistance came within 1.5% of the clean boundary's, and our margin for a real change is twice that. Without the refined run, what the guests add in the main method moved by a median 0.2% of the clean boundary's resistance, and by at most 3%, in 51 cells of 19 cases. A null test at copper's coherent twin was then 3.6% off, so without that run the margin is 7% at a boundary that reflects under a tenth.", "lab_check": "We found no usable measurement of what a known amount of an impurity adds to a boundary's resistance. On elemental metals' clean boundaries this method missed its lab check, as in earlier studies, since real polycrystals resisted up to several times as much.", "the_dilute_site": {"about": "In r²SCAN, PBEsol and RPBE, on r²SCAN's structures, scaled to each method's lattice, at a fixed length and at 0 K. A negative energy favours the boundary over the guest's lowest site in the bulk. In 20 tests, twice the area moved such an energy by about 0.04 eV on average (3 to 6% of the mean size), and by 0.2 eV at most. The lab check above isn't of these energies.", "sort": "in place of W", "distance_from_the_boundary's_plane_A": 0.59, "segregation_energy_eV": {"r²SCAN": -3.1, "PBEsol": -2.83, "RPBE": -2.79}}, "by_coverage": [{"guests_per_nm2": 1.14, "guests'_spacing_along_their_rows_and_between_those_A": [9.5, 9.2], "doubts": ["Some of these results are doubtful; see the notes after them."], "results": {"r²SCAN": {"specific_resistance_fOhm_m2": 1.41, "conductance_per_fOhm_m2": 0.3842, "perfect_crystal's_ballistic_conductance_per_fOhm_m2": 0.84, "percent_of_channels_reflected": 54.2, "program's_estimate_of_the_k_sum's_error_in_the_conductance_percent": 0.7}, "PBEsol": {"specific_resistance_fOhm_m2": 1.29, "conductance_per_fOhm_m2": 0.4205, "perfect_crystal's_ballistic_conductance_per_fOhm_m2": 0.922, "percent_of_channels_reflected": 54.4, "program's_estimate_of_the_k_sum's_error_in_the_conductance_percent": 0.7}, "LAK": {"specific_resistance_fOhm_m2": 1.66, "conductance_per_fOhm_m2": 0.3314, "perfect_crystal's_ballistic_conductance_per_fOhm_m2": 0.735, "percent_of_channels_reflected": 54.9, "program's_estimate_of_the_k_sum's_error_in_the_conductance_percent": 0.7}, "PBEsol+SOC": {"specific_resistance_fOhm_m2": 1.56, "conductance_per_fOhm_m2": 0.3514, "perfect_crystal's_ballistic_conductance_per_fOhm_m2": 0.781, "percent_of_channels_reflected": 55.0, "program's_estimate_of_the_k_sum's_error_in_the_conductance_percent": 0.7}}, "clean_boundary's_specific_resistance_fOhm_m2": {"r²SCAN": 1.54, "PBEsol": 1.4, "LAK": 1.77, "PBEsol+SOC": 1.62}, "added_resistance_fOhm_m2": {"r²SCAN": -0.13, "PBEsol": -0.1, "LAK": -0.11, "PBEsol+SOC": -0.06}, "added_as_percent_of_the_clean": {"r²SCAN": -9, "PBEsol": -7, "LAK": -6, "PBEsol+SOC": -4}, "agreement": "All 4 methods with a value have it lower the resistance, by 4% to 9%.", "in_r²SCAN": {"guest's_neighbours_within_1.25_times_its_shortest_bonds_A": {"W": [2.21, 2.21, 2.35, 2.36]}, "widening_over_the_clean_boundary_A": -0.08, "grains'_slide_from_the_start_A": 0.22, "largest_change_in_a_distance_under_3.5_A_from_the_start_A": 0.19, "guest's_Bader_charge_e": -0.81}, "notes_on_the_results": {"doubts": ["In r²SCAN and PBEsol and LAK and PBEsol+SOC this cell or the clean one lacks the second, refined self-consistent run, so their difference is less sure.", "In the transmission's longer slab r²SCAN leaves a force of 0.13 eV/Å on a relaxed atom."]}}, {"guests_per_nm2": 3.42, "guests'_spacing_along_their_rows_and_between_those_A": [3.2, 9.2], "doubts": ["Some of these results are doubtful; see the notes after them."], "results": {"r²SCAN": {"specific_resistance_fOhm_m2": 1.44, "conductance_per_fOhm_m2": 0.3809, "perfect_crystal's_ballistic_conductance_per_fOhm_m2": 0.841, "percent_of_channels_reflected": 54.7, "program's_estimate_of_the_k_sum's_error_in_the_conductance_percent": 0.7}, "PBEsol": {"specific_resistance_fOhm_m2": 1.3, "conductance_per_fOhm_m2": 0.4189, "perfect_crystal's_ballistic_conductance_per_fOhm_m2": 0.922, "percent_of_channels_reflected": 54.5, "program's_estimate_of_the_k_sum's_error_in_the_conductance_percent": 0.6}, "LAK": {"specific_resistance_fOhm_m2": 1.75, "conductance_per_fOhm_m2": 0.3213, "perfect_crystal's_ballistic_conductance_per_fOhm_m2": 0.733, "percent_of_channels_reflected": 56.2, "program's_estimate_of_the_k_sum's_error_in_the_conductance_percent": 0.8}, "PBEsol+SOC": {"specific_resistance_fOhm_m2": 1.54, "conductance_per_fOhm_m2": 0.3546, "perfect_crystal's_ballistic_conductance_per_fOhm_m2": 0.783, "percent_of_channels_reflected": 54.7, "program's_estimate_of_the_k_sum's_error_in_the_conductance_percent": 0.8}}, "clean_boundary's_specific_resistance_fOhm_m2": {"r²SCAN": 1.54, "PBEsol": 1.4, "LAK": 1.77, "PBEsol+SOC": 1.62}, "added_resistance_fOhm_m2": {"r²SCAN": -0.11, "PBEsol": -0.1, "LAK": -0.02, "PBEsol+SOC": -0.08}, "added_as_percent_of_the_clean": {"r²SCAN": -7, "PBEsol": -7, "LAK": -1, "PBEsol+SOC": -5}, "agreement": "The change is within our margin of 3% in some of the methods.", "in_r²SCAN": {"guest's_neighbours_within_1.25_times_its_shortest_bonds_A": {"W": [2.17, 2.32, 2.34, 2.34, 2.36]}, "widening_over_the_clean_boundary_A": -0.26, "grains'_slide_from_the_start_A": 0.91, "largest_change_in_a_distance_under_3.5_A_from_the_start_A": 1.15, "guest's_Bader_charge_e": -0.83}, "notes_on_the_results": {"doubts": ["From its start at the searched site the grains slid by 0.9 Å, and neighbours' distances changed by up to 1.1 Å. So the boundary has changed its form, and the added resistance includes that.", "In r²SCAN and PBEsol and LAK and PBEsol+SOC this cell or the clean one lacks the second, refined self-consistent run, so their difference is less sure.", "In the transmission's longer slab r²SCAN leaves a force of 0.14 eV/Å on a relaxed atom."]}}], "the_boundary": {"about": "In r²SCAN, for the clean boundary in the periodic bicrystal. A bond joins atoms within 3.83 Å. An atom is disturbed if its neighbours lie, as a root mean square, over a tenth of the shortest bond from their places in either grain.", "lattice_constants_A": [3.169, 3.169, 3.169], "energy_J_m2": 2.791, "excess_volume_A3_per_A2": 0.29, "repeat's_area_A2": 29.3, "the_boundary's_plane_is": "a glide plane", "disturbed_atoms_per_nm2": 34.2, "net_bonds_missing_per_nm2": 6.8, "shortest_distances_A": {"bicrystal": {"W–W": 2.49}, "bulk": {"W–W": 2.74}}}, "structure_at_3.42_guests_per_nm2": {"guest's_place_among_the_atoms_between_counted_from_0": 17, "repeat_in_the_plane_A": [[3.169, 0.0, 0.0], [-1.5845, 9.2391, 0.0]], "lower_crystal": {"fills_the_heights_below_A": 3.403, "vectors_A": [[3.169, 0.0, 0.0], [1.5845, 9.2391, 0.0], [1.5845, 2.1739, 0.5435]], "atoms_A": [["W", 0.409, 5.785, 6.392]]}, "atoms_between_A": [["W", 0.409, 4.154, 3.671], ["W", 1.994, 6.327, 4.219], ["W", 0.409, 8.498, 4.761], ["W", 0.409, 1.437, 5.302], ["W", 1.994, 3.614, 5.853], ["W", 0.409, 5.778, 6.395], ["W", -1.175, 7.945, 6.938], ["W", 1.994, 0.893, 7.464], ["W", 0.409, 3.06, 8.024], ["W", 1.994, 5.235, 8.584], ["W", 0.41, 7.4, 9.113], ["W", 0.41, 0.352, 9.611], ["W", 1.994, 2.532, 10.196], ["W", 0.41, 4.692, 10.717], ["W", -1.175, 6.837, 11.304], ["W", 0.41, 9.071, 11.708], ["W", 0.41, 1.983, 12.439], ["F", 0.414, 4.283, 12.845], ["W", -1.175, 8.664, 13.742], ["W", 0.409, 6.391, 13.823], ["W", 1.99, 3.853, 14.527], ["W", 0.408, 1.843, 15.18], ["W", 0.409, 8.896, 15.821], ["W", 1.993, 6.681, 16.125], ["W", 0.409, 4.546, 16.65], ["W", 1.993, 2.373, 17.328], ["W", 0.409, 0.18, 17.908], ["W", 0.409, 7.22, 18.369], ["W", 1.994, 5.078, 18.889], ["W", 0.409, 2.919, 19.457], ["W", 1.994, 0.73, 20.038], ["W", -1.175, 7.783, 20.556], ["W", 0.409, 5.621, 21.087], ["W", 1.994, 3.457, 21.638], ["W", 0.409, 1.28, 22.188], ["W", 0.409, 8.34, 22.735]], "upper_crystal": {"fills_the_heights_above_A": 23.0, "vectors_A": [[-3.169, 0.0, 0.0], [-1.5845, -9.2391, 0.0], [-1.5845, -2.1739, 0.5435]], "atoms_A": [["W", 0.409, 2.909, 19.467]]}}, "run_times": ["r²SCAN relaxation between two leads, in our DFT code (62 atoms): 14 s on one H200.", "r²SCAN relaxation of a bicrystal and its third vector, in our DFT code, 2 runs (144 atoms): 142 to 775 s each on 32 vCPUs (AMD EPYC 9755).", "r²SCAN relaxation between two leads, in our DFT code (186 atoms): 890 s on 32 vCPUs (AMD EPYC 9755).", "r²SCAN transmission in our DFT code, 3 runs (92 to 276 atoms): 155 to 552 s each on one H100.", "PBEsol transmission in our DFT code, 3 runs (92 to 276 atoms): 136 to 500 s each on one H100.", "LAK transmission in our DFT code, 3 runs (92 to 276 atoms): 182 to 615 s each on one H100.", "transmission in our DFT code, with no result as it ran out of memory: 161 s on one H100.", "PBEsol+SOC transmission in our DFT code, in which at least one calculation stopped for want of memory: 3 s on 32 vCPUs (AMD EPYC 9755).", "PBEsol+SOC transmission in our DFT code, 3 runs (92 to 276 atoms): 585 to 7,727 s each on one H100.", "r²SCAN relaxation of a bicrystal and its third vector, in our DFT code, 2 runs (48 atoms): 41 to 192 s each on 16 vCPUs (AMD EPYC).", "r²SCAN relaxation between two leads, in our DFT code (62 atoms): 14 s on one H100."]}